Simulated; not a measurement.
{"material": "Im-3m Na(110) on Pm-3m FeNi₃(100)", "family": "joints between two conductors", "design": {"substrate": "FeNi3", "film": "Na", "fit": 1}, "method": "One abrupt interface between two stoichiometric slabs in vacuum, at 0 K, with the film strained to the substrate. Each crystal was relaxed beforehand in r²SCAN+rVV10 in VASP. The learned potential PET-MAD ranked its faces and endings, and with D3 chose the arrangement, and but for a ferromagnet set the film's thinning and inner displacements and each slab's far face, which DFT holds as they are. r²SCAN+rVV10 in our DFT code (PAW, 480 eV, dipole correction) relaxed up to 6 Å on each side of the interface, and the same atoms of each slab alone, for up to three pairs of endings. The values are those of the pair with the highest work of separation less what its two cuts cost in the potential.", "check_against_measurements": {"summary": "The works were compared with published values for 30 pairs. The 6 pairs of solid elements, whose values rest on estimated surface energies, were 0.27 J/m² off (root mean square), but the 24 of a metal on a carbide, nitride or boride, mostly measured as liquid drops and then raised by 28% (the median by which the solid metals' calculated surface energies exceed their liquids' measured surface tensions), were 1.3 J/m² too high on average, and their differences hardly beat predicting none (1.15 against 1.26 J/m²). The work functions of 41 faces, nearly all of elements, were 0.31 eV off, and 0.11 eV too low on average. Works between other compounds, and the distance, are unchecked. About a fifth of the library was added after this comparison: most of its magnets, ordered alloys and semimetals, every crystal of over 24 atoms, and those with Pr, Nd or a noble gas.", "properties": {"work of separation": {"bar": "missed, with an error in a change of 1.18 J/m², against a bar of 0.45 and 1.44 for predicting no change", "least_change_taken_as_resolved": "1.45 J/m²"}, "contact potential": {"bar": "missed, with an error in a change of 0.41 eV, against a bar of 0.30 and 0.82 for predicting no change", "least_change_taken_as_resolved": "0.45 eV"}}}, "known_limit": "Where a line on other endings gives only their values, their warnings weren't printed. Such an ending may have a field, charge in its bands, next to no gap or rearranged atoms, as about half of those in a test of junctions did.", "warnings": ["Nothing tests whether the two crystals would react, or whether this interface could be grown. Other faces, endings or oxygen contents can give very different values."], "caution": "Some of these results are doubtful; see the notes after them.", "substrate": {"formula": "FeNi3", "space_group": "Pm-3m", "lattice_lengths_A": [3.505, 3.505, 3.505], "face": "(100)", "cells_in_the_ending": 1, "outer_planes_before_relaxing": "Ni₂, FeNi at 1.8 Å", "bare_work_function_eV": 4.79}, "film": {"formula": "Na", "space_group": "Im-3m", "lattice_lengths_A": [4.183, 4.183, 4.183], "face": "(110)", "cells_in_the_ending": 1, "outer_planes_before_relaxing": "Na, Na at 3.0 Å", "bare_work_function_eV": 2.93}, "fit": "3 cells of Na(110) on 3 of FeNi₃(100), with [1-1-1] along [010], in 36.8 Å² and 60 atoms; the film is strained by +2.6% and −3.3% in the plane and +0.3% along its normal", "values": {"work_of_separation_J_per_m2": 1.52, "shortest_distance_across_A": 2.92, "contact_potential_eV": -1.86}, "standard_errors": {}, "definitions": {"work_of_separation_J_per_m2": "The energy to part the interface into two relaxed slabs, with the film still strained.", "shortest_distance_across_A": "The shortest distance between an atom of the substrate and one of the film.", "contact_potential_eV": "The film's work function less the substrate's, on the bare faces that join."}, "search": ["the learned potential PET-MAD, with D3's dispersion, relaxed 32 placings of 2 pairs of endings, and has a work of separation of 1.57 J/m² for this one", "FeNi₃ ends, before relaxing and in one cell of its face, in Ni₂, FeNi at 1.8 Å", "the potential has no spin, and was given Cr in place of Fe", "in the search, ferromagnetic FeNi₃ kept its bulk's structure throughout"], "other_endings": ["in the same DFT with FeNi₃ ending in FeNi, Ni₂ at 1.8 Å, which ranks 0.06 J/m² behind: contact potential −1.91 eV and work of separation 1.47 J/m²"], "bonding": "shortest distance across 2.92 Å (Na–Ni, the film's atom first); contacts within 1.17 times their covalent radii and 0.7 Å of both atoms' shortest: Na–Ni 32.6 per nm² at 2.92–3.02 Å", "structure": {"cell_A": [[3.505, 0.0, 0.0], [0.0, 10.514, 0.0], [0.0, 0.0, 38.4]], "symbols": "Fe Ni Ni Ni Fe Ni Ni Ni Fe Ni Ni Ni Fe Ni Ni Ni Fe Ni Ni Ni Fe Ni Ni Ni Fe Ni Ni Ni Fe Ni Ni Ni Fe Ni Ni Ni Fe Ni Ni Ni Fe Ni Ni Ni Fe Ni Ni Ni Na Na Na Na Na Na Na Na Na Na Na Na", "substrate_atoms": 48, "positions_from_the_learned_potential_A": [[0.0, 0.0, 7.42], [1.75, 1.75, 7.42], [0.0, 1.75, 9.17], [1.75, 0.0, 9.17], [0.0, 0.0, 10.92], [1.75, 1.75, 10.92], [0.0, 1.75, 12.67], [1.75, 0.0, 12.67], [0.0, 0.0, 14.43], [1.75, 1.75, 14.43], [0.0, 1.75, 16.18], [1.75, 0.0, 16.18], [0.0, 0.0, 17.93], [1.75, 1.75, 17.93], [0.0, 1.75, 19.68], [1.75, 0.0, 19.68], [0.0, 3.5, 7.42], [1.75, 5.26, 7.42], [0.0, 5.26, 9.17], [1.75, 3.5, 9.17], [0.0, 3.5, 10.92], [1.75, 5.26, 10.92], [0.0, 5.26, 12.67], [1.75, 3.5, 12.67], [0.0, 3.5, 14.43], [1.75, 5.26, 14.43], [0.0, 5.26, 16.18], [1.75, 3.5, 16.18], [0.0, 3.5, 17.93], [1.75, 5.26, 17.93], [0.0, 5.26, 19.68], [1.75, 3.5, 19.68], [0.0, 7.01, 7.42], [1.75, 8.76, 7.42], [0.0, 8.76, 9.17], [1.75, 7.01, 9.17], [0.0, 7.01, 10.92], [1.75, 8.76, 10.92], [0.0, 8.76, 12.67], [1.75, 7.01, 12.67], [0.0, 7.01, 14.43], [1.75, 8.76, 14.43], [0.0, 8.76, 16.18], [1.75, 7.01, 16.18], [0.0, 7.01, 17.93], [1.75, 8.76, 17.93], [0.0, 8.76, 19.68], [1.75, 7.01, 19.68], [1.93, 8.74, 30.98], [0.76, 10.49, 28.02], [1.82, 8.73, 25.03], [0.08, 10.49, 22.01], [0.76, 5.23, 30.98], [3.1, 6.98, 28.02], [1.11, 5.19, 25.07], [3.48, 7.02, 22.02], [3.1, 1.73, 30.98], [1.93, 3.48, 28.02], [2.86, 1.72, 25.12], [3.43, 3.52, 22.0]], "relaxed_positions_A": [[0.0, 0.0, 7.42], [1.75, 1.75, 7.42], [0.0, 1.75, 9.17], [1.75, 0.0, 9.17], [0.0, 0.0, 10.92], [1.75, 1.75, 10.92], [0.0, 1.75, 12.67], [1.75, 0.0, 12.67], [0.0, 0.0, 14.43], [1.75, 1.75, 14.43], [0.0, 1.75, 16.18], [1.75, -0.0, 16.18], [0.0, -0.0, 17.96], [1.75, 1.75, 17.93], [0.0, 1.75, 19.63], [1.76, -0.0, 19.63], [0.0, 3.5, 7.42], [1.75, 5.26, 7.42], [0.0, 5.26, 9.17], [1.75, 3.5, 9.17], [0.0, 3.5, 10.92], [1.75, 5.26, 10.92], [0.0, 5.26, 12.67], [1.75, 3.5, 12.67], [0.0, 3.5, 14.43], [1.75, 5.26, 14.43], [-0.0, 5.26, 16.18], [1.75, 3.5, 16.18], [-0.0, 3.5, 17.96], [1.75, 5.26, 17.93], [-0.0, 5.26, 19.63], [1.75, 3.5, 19.63], [0.0, 7.01, 7.42], [1.75, 8.76, 7.42], [0.0, 8.76, 9.17], [1.75, 7.01, 9.17], [0.0, 7.01, 10.92], [1.75, 8.76, 10.92], [0.0, 8.76, 12.67], [1.75, 7.01, 12.67], [0.0, 7.01, 14.43], [1.75, 8.76, 14.43], [0.0, 8.76, 16.18], [1.75, 7.01, 16.18], [-0.0, 7.01, 17.96], [1.75, 8.76, 17.93], [0.0, 8.76, 19.63], [1.75, 7.01, 19.63], [1.93, 8.74, 30.97], [0.76, 10.48, 28.0], [1.82, 8.74, 25.05], [0.09, 10.5, 22.02], [0.76, 5.23, 30.97], [3.1, 6.98, 28.0], [1.11, 5.2, 25.08], [3.46, 7.01, 22.03], [3.1, 1.73, 30.97], [1.93, 3.48, 28.0], [2.86, 1.72, 25.14], [3.44, 3.51, 22.01]], "largest_force_eV_per_A": 0.013}, "notes_on_the_results": {"warnings": ["The interface has rearranged, moving an atom of Na in Na by 1.5 Å. The work includes that, and another search could end elsewhere."]}, "run_times": ["structure search with the learned potential PET-MAD and D3 (60 atoms): 89 s on 16 vCPUs (AMD EPYC).", "r²SCAN+rVV10 relaxation of a slab in our DFT code, 5 runs (12 to 60 atoms): 14 to 509 s each on 16 vCPUs (AMD EPYC, Intel Xeon).", "r²SCAN+rVV10 single point of a slab in our DFT code, 5 runs (12 to 60 atoms): 8 to 402 s each on 16 vCPUs (AMD EPYC, Intel Xeon)."]}